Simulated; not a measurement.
{"formula": "Mg4Au5Sn", "space_group": "P4/mmm", "property": "Mössbauer parameters", "of": {"nucleus": "197Au"}, "method": {"name": "r²SCAN", "program": "dft", "known_error": "Those of linear gold(I) were 11 to 38% too small, and those of square-planar gold(III) up to 1.9 mm/s off, most of all where the measured one is near zero."}, "notes": ["Spin–orbit coupling is left out, which can move the gradients at and beside Au and Sn. In our tests it moved some heavy elements' by next to nothing, and Bi's in Bi₂Se₃ by over half.", "The line was fitted to shifts from −1.47 to +2.45 mm/s, so one outside that range may be further off."], "caution": "Some of these results are doubtful; see the notes after them.", "structure": {"cell": {"a": 3.316, "c": 16.662}, "sites": [["Mg", "2g", 0, 0, 0.0966], ["Mg", "2g", 0, 0, 0.2896], ["Au", "1c", 0.5, 0.5, 0], ["Au", "2h", 0.5, 0.5, 0.1934], ["Au", "2h", 0.5, 0.5, 0.3815], ["Sn", "1b", 0, 0, 0.5]], "relaxed_in": "r²SCAN", "starting_structure": "a calculated one from the Alexandria database"}, "values": {"sites": {"Au1": {"isomer_shift_mm_per_s": null, "quadrupole_splitting_mm_per_s": -0.05}, "Au2": {"isomer_shift_mm_per_s": null, "quadrupole_splitting_mm_per_s": -0.29, "Vzz_1e21_V_per_m2": -2.77, "asymmetry": 0, "Vzz_axis": "along c (towards a neighbouring Au)"}, "Au3": {"isomer_shift_mm_per_s": null, "quadrupole_splitting_mm_per_s": -0.48, "Vzz_1e21_V_per_m2": -4.57, "asymmetry": 0, "Vzz_axis": "along c (towards a neighbouring Au)"}}}, "ground_state": {"method": "r²SCAN", "program": "dft", "energy_above_hull_meV_per_atom": 50, "magnetic_order": "none"}, "notes_on_the_results": {"notes": ["The parameters are for atoms at rest. Velocities are for the γ ray of 77.3 keV. The splitting has the sign of eQVzz, for the ground level's tabulated quadrupole moment Q of +547 mb (Stone, IAEA, INDC(NDS)-0833, 2021). A site's number counts its element's sites in the structure's order.", "At Au1 the isomer shift comes out as +4.25 mm/s.", "At Au1, a coarser mesh of k-points changes the quadrupole splitting by 0.05 mm/s.", "So its gradient, in 10²¹ V/m², isn't given as a value: Vzz = −0.52 along c and η = 0.", "At Au2 the isomer shift comes out as +4.22 mm/s.", "At Au3 the isomer shift comes out as +4.06 mm/s.", "At Au3, a coarser mesh of k-points changes the quadrupole splitting by 0.04 mm/s.", "By Löwdin's projections in the DFT code, Au1's d orbitals hold 9.84 electrons, and dxy + dx²−y² − (dxz + dyz)/2 − dz² is 0.00, with z along the axis of Vzz; Au2's d orbitals hold 9.83 electrons, and dxy + dx²−y² − (dxz + dyz)/2 − dz² is 0.00, with z along the axis of Vzz; Au3's d orbitals hold 9.77 electrons, and dxy + dx²−y² − (dxz + dyz)/2 − dz² is +0.01, with z along the axis of Vzz. These counts move charge from anions to cations, so they compare only between sites with like neighbours, and to about 0.03 electron. A positive imbalance makes Vzz more positive, but uneven p orbitals, which aren't counted, often outweigh it.", "The isomer shift is against a source in Pt, from the density at the nucleus by a straight line that is fitted to the measured shifts of 12 sites. It misses those by nearly a fifth of their range, so the shift isn't given as a value."]}, "run_times": {"this_property": ["r²SCAN single point with electric field gradients (10 atoms, 2,166 k-points): 54 s on 4 vCPUs (Intel Xeon).", "r²SCAN single point with electric field gradients on a coarser k-mesh as a check (10 atoms, 1,024 k-points): 35 s on 4 vCPUs (Intel Xeon).", "r²SCAN single point (10 atoms, 484 k-points): 26 s on 4 vCPUs (AMD EPYC).", "Together these used 7.7 vCPU-minutes."]}}